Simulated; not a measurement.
{"formula": "CaCu5Al7", "space_group": "Imm2", "property": "surface energy and work function", "of": {"face": "(0 1 0)", "terminations": ["half a plane of Al, with Al at 0.53 Å and 4 Cu at 0.86 Å beneath it as cut", "half a plane of Al, with CaCuAl3 at 1.32 Å beneath it as cut"]}, "method": {"name": "r²SCAN on a slab", "program": "dft", "known_error": "In our r²SCAN tests, work functions were 0.2 eV too low on average and up to 0.7 (37 faces of 16 crystals), and five elements' mean surface energies within 21% of measurement; compounds' are untested."}, "notes": ["The surface stress is rough: in our test on one face of a metal, it went from 0.8 to 1.9 N/m with the mesh and the thickness.", "The cut leaves half of one plane on each side, and a face that ends in a whole plane can have very different values.", "The slab's two sides differ, so its energy and stress are their means, and any pair of numbers is in the order of the terminations.", "The slab is bare and stoichiometric. A learned potential (PET-OMat) chose its cut and starting positions, from which r²SCAN relaxed it, with its middle held. A reconstruction may have been missed, and no other thickness was tried."], "structure": {"cell": {"a": 5.082, "b": 8.704, "c": 8.655}, "sites": [["Ca", "2a", 0, 0, 0], ["Cu", "2b", 0, 0.5, 0.274], ["Cu", "8e", 0.2486, 0.2523, 0.7499], ["Al", "2a", 0, 0, 0.3517], ["Al", "2a", 0, 0, 0.6561], ["Al", "2b", 0, 0.5, 0.7303], ["Al", "4d", 0, 0.2882, 0.4946], ["Al", "4d", 0, 0.3484, 0.0099]], "relaxed_in": "r²SCAN", "starting_structure": "a calculated one from the Alexandria database", "slab": {"atoms": 78, "thickness_A": 13.1, "surface_cell": {"a": 8.65, "b": 10.16, "gamma": 90.0}}}, "values": {"mean_surface_energy_J_per_m2": 1.37, "work_function_eV": [4.49, 4.02], "mean_tensile_surface_stress_averaged_over_directions_N_per_m": 1.5, "outer_atoms_move_out_from_slab_middle_A": [{"Al": -0.15}, {"Al": -0.04}]}, "ground_state": {"method": "r²SCAN", "program": "dft", "energy_above_hull_meV_per_atom": 0, "magnetic_order": "none"}, "notes_on_the_results": {"notes": ["The cut breaks 21.6 Cu–Al (2.50 to 2.71 Å), 15.9 Al–Al (2.64 to 3.17 Å), 9.1 Ca–Cu (3.31 to 3.33 Å), 8.0 Ca–Al (3.03 to 3.14 Å) and 4.5 Cu–Cu (2.55 Å) bonds per nm², for the two new faces together.", "Another cut of this face gives 1.3 J/m², as the mean of its two sides."]}, "run_times": {"this_property": ["The learned potential PET-OMat, first guess at the structure, which DFT may not use (13 atoms): 11 s on 4 vCPUs (AMD EPYC).", "The learned potential PET-OMat, screening and relaxations of candidate slabs, 4 runs (at most 112 atoms): from 47 s (1 face) to 3.7 min (12 faces) on 16 vCPUs, summing to 6.7 min.", "r²SCAN relaxation in a fixed cell, 6 runs (cell with vacuum): from 47 s (39 atoms, 36 k-points, 4 steps) to 7.6 min (78 atoms, 20 k-points, 6 steps) on 16 vCPUs, summing to 15 min.", "r²SCAN single point, 11 runs: from 20 s (13 atoms, 11×11×11 k-mesh) to 6.9 min (78 atoms, 45 k-points, cell with vacuum) on 16 vCPUs, summing to 20 min.", "Together these used 11 vCPU-hours.", "These runs were for 6 cuts of its faces together."]}}